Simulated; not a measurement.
{"formula": "SrLaAu2Ge2", "space_group": "Imm2", "property": "Bader charges", "method": {"name": "r²SCAN, with Bader's analysis of the density", "program": "our DFT code", "known_error": "In our tests on over 100 crystals, our DFT code's and VASP's mean charges of an element differed by 0.01 e in the median, and by about 0.3 e at most, in perchlorates, where our DFT code's match a calculation with all the electrons."}, "notes": ["A Bader charge is not an oxidation state: in a salt it's usually smaller, and in an alloy it also counts how the atoms share the space.", "Our own script averages the atoms' charges, and gives any maximum of the density on a bond between two like atoms of a non-metal or metalloid to those atoms.", "Electrons between the atoms, as in an electride, count as an atom's unless the density has a maximum there.", "The values leave out spin–orbit coupling."], "caution": "The crystal's structure or ground state is in some doubt; see the notes after the results.", "structure": {"cell": {"a": 4.438, "b": 8.638, "c": 7.699}, "sites": [["Sr", "2a", 0, 0, 0], ["La", "2b", 0, 0.5, -0.0086], ["Au", "4d", 0, 0.2516, 0.3282], ["Ge", "4d", 0, 0.2386, 0.6618]], "relaxed_in": "r²SCAN", "starting_structure": "a calculated one, made by putting other elements into a structure from the Materials Project or the Crystallography Open Database and relaxing it with the learned potential PET-OMat"}, "values": {"mean_charges_e": {"Sr": 1.45, "La": 1.66, "Au": -1.06, "Ge": -0.49}, "mean_basin_volumes_Å3": {"Sr": 18.9, "La": 22.9, "Au": 28.6, "Ge": 24.3}}, "ground_state": {"method": "r²SCAN", "program": "our DFT code", "energy_above_hull_meV_per_atom": 19, "magnetic_order": "none"}, "notes_on_the_results": {"notes": ["The remaining notes are on the crystal's structure and ground state.", "The crystal's relaxation moved far from the starting structure."]}, "run_times": {"this_property": ["Our DFT code, r²SCAN single point with Bader charges (6 atoms, 576 k-points): 41 s on 4 vCPUs (AMD EPYC)."]}}